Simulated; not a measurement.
{"material": "Nb₃Sb on 6H-SiC(000-1)", "family": "contacts to silicon carbide", "design": {"semiconductor": "6H-SiC", "face": "(000-1)", "contact": "Nb3Sb"}, "name": "Nb₃Sb on 6H-SiC(000-1)", "semiconductor": "6H-SiC", "semiconductor_face": "(000-1)", "contact": "Nb3Sb", "contact_structure": "relaxed from COD 1538942", "contact_space_group": "Pm-3n", "spin": "none, so any magnetic order is left out", "terminating_element": null, "segregated_element": null, "method": "Periodic cells of alternating semiconductor and contact, each with two interfaces and its own orientation of the contact, which takes the strain. The learned potential PET-MAD chose each cell's endings and arrangement. Our DFT code then relaxed all but the semiconductor's middle in r²SCAN (PAW, 480 eV). A barrier joins r²SCAN's Fermi level to the bulk's HSE06 band edges through the electrostatic potential in that middle, with spin–orbit coupling in the valence edge. It is the named face's, and the interface energy is the mean of that face's and the opposite one's. The interface energy is against the bulk semiconductor and the strained contact, whose strain energy is the learned potential's, at the chemical potentials given, which are in the middle of any range that is left free, and against the pure element for any added atoms. That with no reservoir has each cell at the potentials that favour it least, of those that the two crystals allow. A relaxation has settled once its forces are under 0.12 eV/Å and the next step promises under 0.03 eV, or once they are under 0.35 eV/Å and two steps have gained under 0.03 eV.", "check_against_measurements": {"summary": "This method failed its comparison with measurements on such contacts. Against 8 published barriers of cleanly laid or reacted contacts on bare 6H-SiC, it was 0.39 eV off (root mean square), and 0.18 eV too high on average. Seven more, on oxygen-covered 3C-SiC, were 0.71 eV too low. Over all 15, the difference between two contacts was 0.51 eV off, which is worse than the 0.41 eV of predicting none, and had the right sign in only 12 of 23 pairs that differ by 0.2 eV or more. Most compounds, and interface energies, are unchecked. The calculated gaps are 0.11 to 0.14 eV under the measured ones in Hara's thesis (Kyoto University). So these values are this method's, and aren't known to be a real contact's.", "properties": {}}, "notes": ["with one cell, the barrier is that of the arrangement found, and another search could give a different one", "on this polar face the barrier is rough, as the potential's slope in the semiconductor's middle is followed in a straight line to the face", "every interface is clean and at 0 K; the search lets the outer 3 to 4 Å of each crystal mix, which for a reactive metal can take up most or all of the contact, as that may be only 11 Å thick", "the search is short and can miss the lowest arrangement, and the barriers have no image lowering or band bending", "the k-mesh is shifted to leave out the zone's centre, so states at a band's very edge aren't sampled; a negative barrier means that the Fermi level lies in the band, and its size is rough", "VASP supplied the band edges' small steps from the k-mesh to the true extrema, and the spin–orbit shift", "the search could add or remove outer atoms, so the element that meets the contact needn't be the one that usually ends this face"], "electron_barrier_eV": 1.14, "hole_barrier_eV": 1.77, "hse06_band_gap_eV": 2.91, "interface_energy_J_per_m2": 1.87, "interface_energy_with_no_reservoir_J_per_m2": 2.37, "values_are": "means over the cells", "cells_without_a_result": 0, "barrier_standard_error_eV": 0.27, "barrier_standard_error_is": "from the 0.27 eV by which such a contact's cells usually scatter", "chemical_potentials_against_the_elements_eV": {"Si": -0.36, "C": -0.36, "Nb": -0.24, "Sb": -0.73}, "cells": [{"contact_face": "(210)", "contact_strains_percent": [4.2, 0.9], "area_angstrom2": 65.6, "formula": "C64Nb35Sb11Si74", "electron_barrier_eV": 1.14, "hole_barrier_eV": 1.77, "interface_energy_J_per_m2": 1.87, "rough_electron_barrier_at_the_opposite_face_eV": 0.7, "k_mesh": [6, 2, 1], "largest_force_eV_per_angstrom": 0.092, "relaxation_settled": true, "thickest_mixed_layer_angstrom": 0.6, "contact_atoms": 46, "contact_atoms_over_3.6_angstrom_from_the_semiconductors": 26, "structure_from_the_learned_potential": {"lattice_angstrom": [[4.615, 2.664, 0.0], [-6.153, 10.658, 0.0], [2.894, -1.514, 36.024]], "species": ["Nb", "Nb", "Nb", "Sb", "Nb", "Nb", "Sb", "Nb", "Sb", "Si", "Nb", "Nb", "Nb", "Nb", "Si", "Si", "Si", "Si", "Si", "Si", "Si", "Si", "C", "C", "C", "C", "C", "C", "C", "C", "Si", "Si", "Si", "Si", "Si", "Si", "Si", "Si", "C", "C", "C", "C", "C", "C", "C", "C", "Si", "Si", "Si", "Si", "Si", "Si", "Si", "Si", "C", "C", "C", "C", "C", "C", "C", "C", "Si", "Si", "Si", "Si", "Si", "Si", "Si", "Si", "C", "C", "C", "C", "C", "C", "C", "C", "Si", "Si", "Si", "Si", "Si", "Si", "Si", "Si", "C", "C", "C", "C", "C", "C", "C", "C", "Si", "Si", "Si", "Si", "Si", "Si", "Si", "Si", "C", "C", "C", "C", "C", "C", "C", "C", "Si", "Si", "Si", "Si", "Si", "Si", "Si", "Si", "C", "C", "C", "C", "C", "C", "C", "C", "Si", "Si", "Si", "Si", "Si", "Si", "Si", "Si", "C", "C", "C", "C", "C", "C", "C", "C", "Si", "Si", "Si", "Si", "Si", "Si", "Si", "Si", "Si", "Nb", "Nb", "Nb", "Nb", "Nb", "Sb", "Nb", "Sb", "Nb", "Sb", "Nb", "Nb", "Nb", "Nb", "Nb", "Sb", "Nb", "Nb", "Nb", "Sb", "Nb", "Nb", "Nb", "Sb", "Nb", "Nb", "Nb", "Sb", "Nb", "Nb", "Nb", "Sb", "Nb"], "cartesian_positions_angstrom": [[0.104, 5.491, -14.943], [-2.263, 4.192, -14.917], [-2.769, 7.613, -14.818], [-4.266, 10.159, -14.85], [0.363, 2.205, -14.762], [-1.387, 10.387, -14.03], [2.408, 4.03, -13.735], [-0.023, 8.415, -12.862], [-1.682, 6.044, -12.819], [-1.653, 12.644, -12.701], [-4.306, 11.729, -12.415], [-3.331, 8.738, -12.391], [-0.12, 3.608, -12.343], [1.458, 6.192, -12.16], [-1.51, 9.772, -10.545], [0.009, 1.784, -10.443], [-4.614, 9.797, -10.399], [-2.978, 12.483, -10.379], [-3.13, 7.054, -10.356], [1.54, 4.41, -10.341], [-0.064, 7.136, -10.311], [-1.549, 4.45, -10.278], [-3.065, 8.883, -9.833], [1.579, 0.923, -9.831], [-1.503, 11.531, -9.787], [3.11, 3.571, -9.762], [-0.002, 3.537, -9.738], [1.503, 6.215, -9.722], [-0.05, 8.892, -9.711], [-1.58, 6.222, -9.703], [-3.07, 8.882, -7.91], [-4.596, 11.559, -7.91], [-1.521, 11.539, -7.892], [3.092, 3.562, -7.872], [-0.001, 3.547, -7.85], [-0.02, 8.889, -7.837], [1.522, 6.215, -7.839], [-1.559, 6.22, -7.824], [-3.07, 10.658, -7.286], [-6.134, 10.661, -7.283], [1.55, 2.665, -7.265], [-4.604, 8.004, -7.256], [3.073, 5.331, -7.244], [-1.554, 8.0, -7.238], [-0.012, 5.323, -7.236], [1.52, 7.99, -7.232], [-4.61, 8.001, -5.353], [-3.073, 10.66, -5.367], [-3.083, 5.328, -5.337], [-1.546, 7.999, -5.341], [-1.538, 2.663, -5.343], [-0.002, 5.326, -5.338], [0.01, 0.001, -5.366], [1.545, 2.662, -5.355], [-1.537, 11.548, -4.733], [1.544, 0.888, -4.731], [-0.004, 8.886, -4.721], [-3.078, 8.888, -4.722], [1.537, 6.215, -4.718], [-1.541, 6.218, -4.72], [3.083, 3.549, -4.729], [0.003, 3.548, -4.723], [-1.538, 11.546, -2.831], [1.538, 0.888, -2.831], [0.0, 8.882, -2.831], [-3.077, 8.882, -2.831], [1.538, 6.217, -2.831], [-1.538, 6.217, -2.831], [3.077, 3.553, -2.831], [0.0, 3.553, -2.831], [-3.077, 12.434, -2.204], [0.0, 1.776, -2.204], [-1.538, 9.77, -2.204], [-4.615, 9.77, -2.204], [0.0, 7.105, -2.204], [-3.077, 7.105, -2.204], [1.538, 4.441, -2.204], [-1.538, 4.441, -2.204], [-3.077, 12.434, -0.317], [0.0, 1.776, -0.317], [-1.538, 9.77, -0.317], [-4.615, 9.77, -0.317], [0.0, 7.105, -0.317], [-3.077, 7.105, -0.317], [1.538, 4.441, -0.317], [-1.538, 4.441, -0.317], [-4.615, 7.993, 0.307], [-3.077, 10.658, 0.307], [-3.077, 5.329, 0.307], [-1.538, 7.993, 0.307], [-1.538, 2.664, 0.307], [0.0, 5.329, 0.307], [0.0, 0.0, 0.307], [1.538, 2.664, 0.307], [-4.615, 7.993, 2.2], [-3.077, 10.658, 2.2], [-3.077, 5.329, 2.2], [-1.538, 7.993, 2.2], [-1.538, 2.664, 2.2], [0.0, 5.329, 2.2], [0.0, 0.0, 2.2], [1.538, 2.664, 2.2], [-3.077, 12.434, 2.831], [0.0, 1.776, 2.831], [-1.538, 9.77, 2.831], [-4.615, 9.77, 2.831], [0.0, 7.105, 2.831], [-3.077, 7.105, 2.831], [1.538, 4.441, 2.831], [-1.538, 4.441, 2.831], [-3.078, 12.416, 4.724], [0.007, 1.769, 4.712], [-1.537, 9.776, 4.72], [-4.615, 9.764, 4.734], [-0.005, 7.106, 4.711], [-3.071, 7.108, 4.722], [1.534, 4.442, 4.692], [-1.543, 4.45, 4.712], [-1.536, 11.543, 5.395], [1.538, 0.873, 5.394], [-0.001, 8.884, 5.334], [-3.067, 8.886, 5.363], [1.533, 6.216, 5.319], [-1.536, 6.226, 5.379], [3.071, 3.543, 5.3], [-0.001, 3.554, 5.316], [3.043, 3.548, 7.15], [-0.013, 3.551, 7.182], [0.011, 8.882, 7.206], [1.529, 6.213, 7.191], [-3.048, 8.886, 7.249], [-1.518, 11.544, 7.31], [-4.627, 11.533, 7.311], [-1.538, 6.223, 7.291], [-1.545, 2.657, 7.752], [1.509, 2.661, 7.822], [1.522, 7.96, 7.828], [0.007, 5.317, 7.842], [-4.559, 7.988, 7.873], [4.55, 2.683, 7.895], [-1.517, 8.027, 7.921], [-3.053, 10.641, 7.954], [-1.607, 2.49, 9.612], [3.969, 2.96, 9.686], [1.523, 2.95, 9.697], [-4.196, 7.636, 9.709], [1.361, 8.09, 9.71], [0.196, 5.14, 9.717], [-2.84, 10.566, 9.844], [-1.399, 8.269, 9.841], [-5.249, 10.3, 11.231], [-1.753, 4.224, 11.43], [2.804, 1.581, 11.674], [-0.302, 6.865, 11.712], [-3.147, 8.895, 11.856], [-0.917, 10.338, 11.89], [1.275, 4.37, 12.268], [-0.376, 1.867, 12.25], [-3.051, 6.214, 13.075], [-5.493, 10.452, 13.72], [-2.572, 10.668, 14.233], [-1.029, 8.057, 14.184], [2.143, 2.644, 14.261], [-0.641, 4.802, 14.323], [1.69, 6.173, 14.35], [-4.276, 8.292, 14.803], [-0.541, 1.976, 15.347], [-3.024, 6.233, 16.006], [1.443, 3.859, 16.534], [-2.004, 12.48, 16.534], [-0.116, 6.529, 16.617], [-4.328, 11.134, 16.546], [-1.632, 9.117, 16.56], [-1.778, 4.097, 17.14], [-4.26, 8.345, 17.738], [-0.559, 1.995, 18.31], [-2.287, 10.254, 18.918], [0.443, 8.24, 18.939], [2.383, 2.218, 18.836], [-1.892, 6.889, 18.936], [0.84, 4.895, 18.907], [-5.478, 10.477, 19.424], [-1.804, 4.148, 20.123], [-4.314, 8.328, 20.692]]}, "structure_relaxed_in_r2scan": {"lattice_angstrom": [[4.615, 2.664, 0.0], [-6.153, 10.658, 0.0], [2.878, -1.483, 36.022]], "species": ["Nb", "Nb", "Nb", "Sb", "Nb", "Nb", "Sb", "Nb", "Sb", "Si", "Nb", "Nb", "Nb", "Nb", "Si", "Si", "Si", "Si", "Si", "Si", "Si", "Si", "C", "C", "C", "C", "C", "C", "C", "C", "Si", "Si", "Si", "Si", "Si", "Si", "Si", "Si", "C", "C", "C", "C", "C", "C", "C", "C", "Si", "Si", "Si", "Si", "Si", "Si", "Si", "Si", "C", "C", "C", "C", "C", "C", "C", "C", "Si", "Si", "Si", "Si", "Si", "Si", "Si", "Si", "C", "C", "C", "C", "C", "C", "C", "C", "Si", "Si", "Si", "Si", "Si", "Si", "Si", "Si", "C", "C", "C", "C", "C", "C", "C", "C", "Si", "Si", "Si", "Si", "Si", "Si", "Si", "Si", "C", "C", "C", "C", "C", "C", "C", "C", "Si", "Si", "Si", "Si", "Si", "Si", "Si", "Si", "C", "C", "C", "C", "C", "C", "C", "C", "Si", "Si", "Si", "Si", "Si", "Si", "Si", "Si", "C", "C", "C", "C", "C", "C", "C", "C", "Si", "Si", "Si", "Si", "Si", "Si", "Si", "Si", "Si", "Nb", "Nb", "Nb", "Nb", "Nb", "Sb", "Nb", "Sb", "Nb", "Sb", "Nb", "Nb", "Nb", "Nb", "Nb", "Sb", "Nb", "Nb", "Nb", "Sb", "Nb", "Nb", "Nb", "Sb", "Nb", "Nb", "Nb", "Sb", "Nb", "Nb", "Nb", "Sb", "Nb"], "cartesian_positions_angstrom": [[0.051, 5.494, -14.928], [-2.289, 4.191, -14.93], [-2.815, 7.589, -14.854], [-4.273, 10.145, -14.858], [0.352, 2.154, -14.726], [-1.4, 10.341, -14.049], [2.37, 4.033, -13.764], [-0.016, 8.259, -13.003], [-1.776, 6.038, -12.833], [-1.654, 12.572, -12.717], [-4.331, 11.704, -12.437], [-3.289, 8.735, -12.364], [-0.171, 3.598, -12.36], [1.472, 6.192, -12.146], [-1.5, 9.774, -10.554], [0.001, 1.774, -10.463], [-4.611, 9.782, -10.408], [-2.982, 12.464, -10.395], [-3.132, 7.057, -10.36], [1.545, 4.38, -10.362], [-0.079, 7.151, -10.335], [-1.54, 4.455, -10.275], [-3.057, 8.881, -9.819], [1.571, 0.911, -9.826], [-1.504, 11.53, -9.777], [3.11, 3.553, -9.758], [-0.004, 3.532, -9.734], [1.502, 6.209, -9.75], [-0.046, 8.897, -9.699], [-1.576, 6.22, -9.689], [-3.069, 8.878, -7.912], [-4.6, 11.552, -7.909], [-1.521, 11.535, -7.892], [3.093, 3.554, -7.875], [-0.003, 3.544, -7.851], [-0.02, 8.888, -7.837], [1.523, 6.214, -7.858], [-1.557, 6.22, -7.825], [-3.071, 10.656, -7.278], [-6.135, 10.657, -7.271], [1.548, 2.662, -7.261], [-4.604, 8.002, -7.244], [3.07, 5.327, -7.243], [-1.553, 7.997, -7.226], [-0.008, 5.321, -7.234], [1.52, 7.986, -7.228], [-4.611, 8.0, -5.352], [-3.075, 10.658, -5.367], [-3.085, 5.325, -5.34], [-1.547, 7.999, -5.341], [-1.541, 2.662, -5.348], [-0.001, 5.326, -5.342], [0.008, -0.0, -5.364], [1.543, 2.66, -5.358], [-1.539, 11.547, -4.728], [1.542, 0.887, -4.727], [-0.004, 8.885, -4.716], [-3.079, 8.888, -4.716], [1.537, 6.214, -4.714], [-1.541, 6.216, -4.718], [3.08, 3.549, -4.727], [0.002, 3.547, -4.721], [-1.538, 11.546, -2.831], [1.538, 0.888, -2.831], [0.0, 8.882, -2.831], [-3.077, 8.882, -2.831], [1.538, 6.217, -2.831], [-1.538, 6.217, -2.831], [3.077, 3.553, -2.831], [0.0, 3.553, -2.831], [-3.077, 12.434, -2.204], [0.0, 1.776, -2.204], [-1.538, 9.77, -2.204], [-4.615, 9.77, -2.204], [0.0, 7.105, -2.204], [-3.077, 7.105, -2.204], [1.538, 4.441, -2.204], [-1.538, 4.441, -2.204], [-3.077, 12.434, -0.317], [0.0, 1.776, -0.317], [-1.538, 9.77, -0.317], [-4.615, 9.77, -0.317], [0.0, 7.105, -0.317], [-3.077, 7.105, -0.317], [1.538, 4.441, -0.317], [-1.538, 4.441, -0.317], [-4.615, 7.993, 0.307], [-3.077, 10.658, 0.307], [-3.077, 5.329, 0.307], [-1.538, 7.993, 0.307], [-1.538, 2.664, 0.307], [0.0, 5.329, 0.307], [0.0, 0.0, 0.307], [1.538, 2.664, 0.307], [-4.615, 7.993, 2.2], [-3.077, 10.658, 2.2], [-3.077, 5.329, 2.2], [-1.538, 7.993, 2.2], [-1.538, 2.664, 2.2], [0.0, 5.329, 2.2], [0.0, 0.0, 2.2], [1.538, 2.664, 2.2], [-3.077, 12.434, 2.831], [0.0, 1.776, 2.831], [-1.538, 9.77, 2.831], [-4.615, 9.77, 2.831], [0.0, 7.105, 2.831], [-3.077, 7.105, 2.831], [1.538, 4.441, 2.831], [-1.538, 4.441, 2.831], [-3.076, 12.422, 4.731], [0.012, 1.773, 4.712], [-1.54, 9.777, 4.731], [-4.617, 9.766, 4.742], [-0.006, 7.105, 4.719], [-3.078, 7.109, 4.73], [1.537, 4.444, 4.694], [-1.545, 4.45, 4.716], [-1.537, 11.545, 5.4], [1.54, 0.876, 5.385], [-0.007, 8.882, 5.339], [-3.071, 8.887, 5.364], [1.533, 6.212, 5.32], [-1.543, 6.228, 5.372], [3.079, 3.552, 5.293], [0.002, 3.559, 5.3], [3.058, 3.561, 7.148], [-0.004, 3.557, 7.163], [0.005, 8.879, 7.222], [1.533, 6.209, 7.202], [-3.061, 8.884, 7.264], [-1.523, 11.546, 7.332], [-4.623, 11.549, 7.305], [-1.55, 6.216, 7.288], [-1.528, 2.668, 7.748], [1.528, 2.682, 7.795], [1.515, 7.953, 7.829], [-0.001, 5.313, 7.839], [-4.568, 7.982, 7.895], [4.561, 2.694, 7.894], [-1.528, 8.022, 7.921], [-3.07, 10.643, 7.956], [-1.465, 2.577, 9.621], [4.013, 3.024, 9.694], [1.532, 3.006, 9.661], [-4.163, 7.591, 9.729], [1.319, 8.025, 9.719], [0.064, 5.035, 9.706], [-2.947, 10.592, 9.859], [-1.456, 8.167, 9.85], [-5.255, 10.337, 11.272], [-1.783, 4.218, 11.485], [2.782, 1.646, 11.643], [-0.283, 6.841, 11.708], [-3.172, 8.891, 11.836], [-0.935, 10.337, 11.868], [1.258, 4.354, 12.261], [-0.434, 1.898, 12.422], [-3.105, 6.215, 13.085], [-5.521, 10.482, 13.746], [-2.592, 10.676, 14.237], [-1.074, 8.052, 14.184], [2.121, 2.64, 14.281], [-0.663, 4.776, 14.322], [1.66, 6.144, 14.365], [-4.292, 8.294, 14.812], [-0.576, 1.973, 15.401], [-3.058, 6.234, 16.01], [1.392, 3.876, 16.548], [-2.033, 12.47, 16.553], [-0.156, 6.537, 16.615], [-4.347, 11.131, 16.552], [-1.66, 9.121, 16.562], [-1.816, 4.096, 17.138], [-4.296, 8.359, 17.74], [-0.6, 2.004, 18.332], [-2.323, 10.268, 18.911], [0.392, 8.268, 18.921], [2.345, 2.221, 18.834], [-1.943, 6.915, 18.92], [0.806, 4.899, 18.907], [-5.527, 10.493, 19.419], [-1.867, 4.166, 20.08], [-4.35, 8.37, 20.705]]}}], "notes_on_the_results": {"notes": ["the search could add or remove atoms at the chemical potentials given, as if from a reservoir, and the interface energy includes what that gained; had the two crystals been their only source, with pure elements left over, the same cells would give 2.37 J/m², or less if those elements reacted in turn"]}, "run_times": ["structure search with the learned potential PET-MAD (184 atoms): 823 s on 16 vCPUs (AMD EPYC).", "r²SCAN relaxation in our DFT code (184 atoms): 455 s on 16 vCPUs (Intel Xeon).", "r²SCAN single point in our DFT code (184 atoms): 537 s on 16 vCPUs (Intel Xeon)."]}